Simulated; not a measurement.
{"formula": "GdTa3O9", "space_group": "C2/m", "property": "refractive index and optical absorption", "method": {"name": "r²SCAN by independent particles, moved to HSE06's gap, without excitons, local fields, phonons or spin–orbit coupling", "program": "dft", "known_error": "We have no test on magnets, and in our tests on 54 other crystals with direct gaps over 1.2 eV, it missed the refractive index measured below the gap by 3% on average."}, "notes": ["In a magnet one shift for all transitions is crude, and those within an ion's own shell, which colour many such crystals, are missing. r²SCAN misplaces the f levels of Gd, so the transitions from or to them are unreliable.", "The onsets share the error of HSE06's gap. In our tests on 35 oxides of early transition metals to which it gave over 4 eV, HSE06's gap was always wider than the measured one, mostly an edge of absorption, by 1.0 eV on average.", "Coordinates of k are in the reciprocal axes of the conventional cell.", "The remaining notes are on the crystal's structure and ground state.", "The gap in r²SCAN is typically 20 to 30% too narrow, by our tests.", "r²SCAN can choose the wrong magnetic order, or give one to a crystal that really has none."], "caution": "The crystal's structure or ground state is in some doubt; see the notes after the results.", "structure": {"cell": {"a": 12.458, "b": 7.551, "c": 6.496, "beta": 94.52}, "sites": [["Gd", "4i", 0.2324, 0, 0.5532], ["Ta", "4e", 0.25, 0.25, 0], ["Ta", "8j", 0.034, 0.2478, 0.2634], ["O", "4i", 0.0417, 0, 0.211], ["O", "4i", 0.2274, 0, 0.9182], ["O", "4i", 0.4265, 0, 0.689], ["O", "8j", 0.0901, 0.214, 0.5697], ["O", "8j", 0.0917, 0.2895, 0.953], ["O", "8j", 0.2086, 0.2129, 0.2823]], "relaxed_in": "r²SCAN", "starting_structure": "a calculated one from the Alexandria database"}, "values": {"refractive_index_at_long_wavelengths": 2.19, "electronic_permittivity": 4.8, "refractive_index_at_589_nm": 2.24, "refractive_index_at_589_nm_by_polarisation": {"at 47° from a": 2.18, "at 43° from c": 2.25, "along b": 2.3}, "birefringence_at_long_wavelengths": 0.102, "birefringence_at_589_nm": 0.117, "abbe_number": 31, "onset_of_direct_absorption_at_1_per_μm_eV": 4.66, "onset_above_band_gap_eV": 0.64, "onset_of_direct_absorption_at_10_per_μm_eV": 5.23, "direct_absorption_at_589_nm_per_μm": 0, "efficiency_of_an_ideal_solar_cell_0.5_μm_thick_by_direct_absorption_percent": 0.0}, "ground_state": {"method": "r²SCAN", "program": "dft", "energy_above_hull_meV_per_atom": 14, "magnetic_order": "antiferromagnetic"}, "notes_on_the_results": {"notes": ["Every transition is moved up by 1.04 eV, which makes the least direct gap 4.30 eV, as in HSE06. The band gap in HSE06 is 4.02 eV, and without phonons nothing is absorbed between the two.", "The transition across r²SCAN's least direct gap, at the zone-boundary point k = (1, 0, 0), is weak: its Kane energy 2|p|²/m is 0.06 eV, as a mean over polarisations. The first transition at that point whose mean Kane energy is 1 eV or more lies 1.25 eV higher.", "Direct absorption that is under 1 per μm, but can still matter in a thick piece, begins at the least direct gap of 4.30 eV.", "Some polarisation reaches 1 per μm at 4.63 eV, and at 4.75 eV all of them do, a spread of 0.11 eV. The first polarisation lies along b and the last along a, 90° apart.", "Up to 11 eV, the mean ε₂, smoothed, has a peak of 6.7 at 7.0 eV.", "The remaining notes are on the crystal's structure and ground state.", "The crystal lies 14 meV per atom above another structure of this formula, one from the Materials Project in space group P2_1/m."]}, "run_times": {"this_property": ["HSE06 single point with band energies (26 atoms, 36 k-points, bands at 4 k-points, spin-polarised): 2.4 min on 16 vCPUs (AMD EPYC).", "r²SCAN single point with independent-particle optics, 2 runs (26 atoms, 120 k-points, spin-polarised): 2.1 min (1 k-point for the optics, 93 empty bands) and 24 min (124 empty bands) on 16 vCPUs (AMD EPYC).", "Together these used 7.6 vCPU-hours."]}}